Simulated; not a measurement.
{"formula": "Ba2InSbS5", "space_group": "Cmc2_1", "property": "effective masses", "method": {"name": "r²SCAN+rVV10 without spin–orbit coupling or phonons, as the bare bands' conductivity masses, averaged over each edge's carriers at 300 K", "program": "The DFT code and BoltzTraP2 26.3.1", "known_error": "In our tests against HSE06 with spin–orbit coupling, r²SCAN's mean masses were 8% off for the electrons of 12 semiconductors and 13% off for the holes of nine, which were mostly too light."}, "notes": ["A carrier's mass is the harmonic mean over directions.", "The distance to the next band is the least at one k-point, among the states within 0.1 eV of the edge.", "Spin–orbit coupling on its heavy atoms can change the masses markedly.", "Coordinates of k are in the reciprocal axes of the conventional cell.", "The remaining notes are on the crystal's structure and ground state.", "The gap in r²SCAN+rVV10 is typically 20 to 30% too narrow, by our tests."], "caution": "Some of these results are doubtful; see the notes after them.", "structure": {"cell": {"a": 4.148, "b": 18.252, "c": 12.728}, "sites": [["Ba", "4a", 0, 0.1127, 0], ["Ba", "4a", 0, 0.131, 0.3808], ["In", "4a", 0, 0.4413, 0.2404], ["Sb", "4a", 0, 0.2189, 0.6664], ["S", "4a", 0, 0.0419, 0.6339], ["S", "4a", 0, 0.2833, 0.0289], ["S", "4a", 0, 0.3131, 0.3197], ["S", "4a", 0, 0.3528, 0.6877], ["S", "4a", 0, 0.4959, 0.909]], "relaxed_in": "r²SCAN+rVV10", "starting_structure": "a calculated one from the Alexandria database"}, "values": {"electron_mass_mₑ": 0.46, "electron_masses_by_direction_mₑ": {"along a": 0.22, "along c": 0.79, "along b": 1.4}, "electron_density_of_states_mass_mₑ": 0.61, "effective_density_of_conduction_states_at_300_K_per_cm3": 1.2e+19, "conduction_bottom_at": "Γ", "distance_to_the_next_conduction_band_eV": 0.0, "hole_mass_mₑ": 0.86, "hole_masses_by_direction_mₑ": {"along a": 0.53, "along c": 0.81, "along b": 2.8}, "hole_density_of_states_mass_mₑ": 1.5, "effective_density_of_valence_states_at_300_K_per_cm3": 4.7e+19, "valence_top_at": "near k = (0.28, 0.94, 0.02)", "distance_to_the_next_valence_band_eV": 0.3}, "ground_state": {"method": "r²SCAN+rVV10", "program": "dft", "energy_above_hull_meV_per_atom": 10, "magnetic_order": "none"}, "notes_on_the_results": {"notes": ["HSE06 puts the conduction bottom near k = (0, 1, 0.15), so the electrons' masses may differ from these."]}, "run_times": {"this_property": ["r²SCAN+rVV10 single point with band energies, 6 runs (18 atoms, 20 k-points): from 16 s (bands at 28 k-points) to 72 s (bands at 320 k-points) on 16 vCPUs (AMD EPYC), summing to 5.2 min.", "r²SCAN+rVV10 single point with band energies (18 atoms, 20 k-points, bands at 1 k-point): 18 s on 4 vCPUs (AMD EPYC).", "BoltzTraP2, band interpolation and Boltzmann transport (18 atoms, 5 bands, 521 irreducible k-points): 11 s on 4 vCPUs (Intel Xeon).", "Together these used 85 vCPU-minutes."]}}